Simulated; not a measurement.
{"formula": "La2CrRh3As4", "space_group": "P-4m2", "property": "plasma frequency and Fermi velocity", "method": {"name": "r²SCAN", "program": "The DFT code and BoltzTraP2 26.3.1", "known_error": "In our tests on 28 metals, its plasma frequencies missed the measured ones by 13% in the median and were mostly too high, most of all in the magnets Fe and FeSn, at 1.7 and 2.6 times the measured."}, "notes": ["BoltzTraP2 interpolated the bands from 276 irreducible k-points. The sums over the Fermi surface are at 300 K, without spin–orbit coupling. The plasma frequency is Drude's, unscreened. All electrons are taken to have one mean free path λ, which isn't calculated. Correlations that make electrons heavier are left out.", "These are the figures of the magnetic order that is given, and can change much with that order.", "The remaining notes are on the crystal's structure and ground state.", "r²SCAN puts the magnetic metals Cr, Fe and Co too low in energy beside many of their compounds, so one that has been made can seem unstable, most of all where that element is among its competing phases.", "r²SCAN can give a metal moments that are too large, or that the real one lacks, and can choose the wrong order."], "caution": "The crystal's structure or ground state is in some doubt; see the notes after the results.", "values": {"plasma_frequency_eV": 3.19, "rms_fermi_velocity_1e5_m_per_s": 4.2, "resistivity_times_mean_free_path_1e-16_ohm_m2": 22.4, "lowest_plasma_frequency_eV": 1.78, "highest_plasma_frequency_eV": 3.7, "resistivity_times_mean_free_path_along_best_axis_1e-16_ohm_m2": 17.2, "resistivity_times_mean_free_path_along_worst_axis_1e-16_ohm_m2": 56.2, "spin_polarisation_of_current_percent": -15}, "structure": {"cell": {"a": 4.328, "c": 10.1}, "sites": [["La", "2g", 0, 0.5, 0.2599], ["Cr", "1a", 0, 0, 0], ["Rh", "1b", 0.5, 0.5, 0], ["Rh", "2g", 0, 0.5, 0.6138], ["As", "1c", 0.5, 0.5, 0.5], ["As", "1d", 0, 0, 0.5], ["As", "2g", 0, 0.5, 0.8612]], "relaxed_in": "r²SCAN", "starting_structure": "a calculated one from the Alexandria database"}, "ground_state": {"method": "r²SCAN", "program": "dft", "energy_above_hull_meV_per_atom": 24, "magnetic_order": "ferromagnetic", "kind_of_order_is_decided_in_this_method": false}, "notes_on_the_results": {"notes": ["The plasma frequency is 3.70 eV in the ab plane and 1.78 along c, with a root mean square of 3.19.", "The resistivity times λ is 17.2 × 10⁻¹⁶ Ω m² in the ab plane and 56.2 along c, with a harmonic mean of 22.4.", "The mean plasma frequency is 2.08 eV for the majority spin and 2.42 eV for the minority spin, which add in squares. In these sums the two spins have 0.21 and 0.21 states per eV and atom, with root-mean-square velocities of 3.85 and 4.53 × 10⁵ m/s. With one relaxation time, the current's spin polarisation is 15%, in favour of the minority spin.", "The remaining notes are on the crystal's structure and ground state.", "The magnetic order is undecided, since the lowest states are too close to rank with confidence."]}, "run_times": {"this_property": ["r²SCAN single point with band energies, 5 runs (10 atoms, 512 k-points, spin-polarised): from 28 s (bands at 50 k-points) to 85 s (bands at 320 k-points) on 16 vCPUs (AMD EPYC), summing to 4.7 min.", "BoltzTraP2, band interpolation and Boltzmann transport, 3 runs (10 atoms): from 4 s (11 bands, 276 irreducible k-points) to 5 s (12 bands, 126 irreducible k-points) on 4 vCPUs (AMD EPYC), summing to 14 s.", "Together these used 76 vCPU-minutes."]}}